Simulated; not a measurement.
{"property": "adsorption energy", "adsorbate": "SiH3", "adsorbate_name": "silyl radical", "adsorbate_formula": "H3Si", "surface": "α-cristobalite SiO₂(101) with 4.9 single silanols per nm²", "series": ["Adsorption of SiHx on α-cristobalite SiO₂(101) with 4.9 single silanols per nm², changing the number of H", "Adsorption of SiH3 on hydroxylated crystalline oxides, changing the oxide", "Adsorption of SiH3 on hydroxylated SiO₂, changing its form and face", "Adsorption of SiH3 on the metals, nitrides and oxides that meet in selective deposition, changing the surface"], "definition": "The energy of the slab with one adsorbate, less those of the relaxed clean slab and the free adsorbate, so that a negative one means binding. It has no zero-point, thermal or spin–orbit term.", "method": "Plane-wave PAW DFT, with a dipole correction and Gaussian smearing of 0.01 eV, extrapolated to none. r²SCAN+rVV10 relaxed the slabs at a cutoff of 570 eV with the Γ point. rev-vdW-DF2, RPBE-D3, HSE06-D3 and ωB97M-V are self-consistent single points on those structures, at 510 eV (570 for ωB97M-V). D3 is the dftd3 library's, with zero damping for RPBE and Becke–Johnson damping for HSE06. The free adsorbate is in a box, at Γ. The DFT code's cutoffs are the middle of a smooth edge, and its single points have its search for lower electronic states. Its runs with the adsorbate are spin-polarised, with the total moment held.", "slab": "The slab was cut from the bulk crystal, with two sheets of tetrahedra. Its lowest layers are held at the bulk's places, and their cut bonds are capped with H. Its top was annealed with the learned potential PET-MAD-S 1.6, and r²SCAN+rVV10 then chose among several forms. Its cell has 64 O, 32 Si and 16 H, and one adsorbate on one side, which is 0.61 per nm².", "search": "The learned potential PET-MAD with D3 proposed poses from 80 starts and 48 further moves. DFT took a few steps in 11 trials, and went on to relax 5. The search was for the whole molecule, and didn't look for its reactions, whose products may lie much lower. Starts were put in contact, so a barrier may lie between the gas and a structure here.", "known_errors": "Against 14 measured energies of small molecules on hydroxylated silica, r²SCAN+rVV10 failed our check. It missed them by 0.51 eV on average (95% of their mean), mostly binding too strongly, and changes between like cases by 0.30 eV (326%). The other methods' errors in the energies were 83% in rev-vdW-DF2, 78% in RPBE-D3, 101% in HSE06-D3 and 93% in ωB97M-V. All but one of those cases set a powder against the best site of a small patch of glass, which has deep hollows and strained Si. They leave out additions across a Si–O bond, by a rule made after the first results. On quartz, the one crystal, r²SCAN+rVV10's error was 5%. None of those adsorbates had Si. In 76 adsorptions of molecules on silicon and, less often, its oxide and nitride, mostly weak ones, the mean differences from our values corrected to CCSD(T) were 8% (0.05 eV) for r²SCAN+rVV10, 10% for rev-vdW-DF2, 12% for ωB97M-V, 15% for RPBE-D3 and 17% for HSE06-D3. In 70 random cases, two searches that were at least as thorough as this one differed by over 0.05 eV in five (by up to 1.2 eV, or about 50%), and in a sixth only one of them found a minimum with the molecule whole. So a lower structure is missed in a few per cent or more. In 25 cases, 1.3 to 2 times the area moved the energy by 0.02 eV on average (1%), and 0.19 at most. In 27 cases on nine crystalline faces, a slab half as thick again moved it by 0.01 eV on average (1%) and 0.08 at most, but on rutile TiO₂(110) the thickness moved it by up to 0.3 eV (12%).", "adsorption_energy_eV": {"r²SCAN+rVV10": -0.21, "rev-vdW-DF2": -0.19, "RPBE-D3": -0.21, "HSE06-D3": -0.28, "ωB97M-V": -0.23}, "agreement": "The 5 functionals agree on the sign. They span 0.09 eV, or 43% of r²SCAN+rVV10's value.", "in_r²SCAN+rVV10": {"geometry": {"about": "A bond here is a distance within 0.4 Å of the sum of two covalent radii, or 0.3 Å with H.", "binding": "No atom of it is within bonding distance of the surface, and it has no ordinary hydrogen bond.", "pair_that_comes_nearest_to_a_bond_ang": {"adsorbate Si to surface O": 3.48}, "height_of_its_lowest_Si_over_the_outermost_O_ang": 1.59, "its_most_changed_bonds_free_and_adsorbed_ang": {"Si–H": [[1.482, 1.484], [1.482, 1.483], [1.482, 1.483]]}, "largest_move_in_the_slab_but_for_H_ang": {"O": 0.04}, "shortest_distance_to_its_periodic_images_ang": 10.57}, "parts_of_the_energy_eV": {"straining_the_slab": 0.0, "straining_the_adsorbate": 0.0, "joining_the_two_in_those_shapes": -0.21}, "rVV10's_term_within_the_whole_eV": -0.12, "bader_charges_e": {"net_on_the_adsorbate's_atoms": 0.02}, "dipole_of_the_free_adsorbate_debye": 0.02, "shift_of_the_vacuum_level_on_adsorption_eV": 0.0, "moments_muB": {"free_adsorbate": 1.0, "clean_slab": 0.0, "slab_with_the_adsorbate": 1.0, "of_which_on_the_adsorbate_by_hirshfeld": 0.95}, "vibrations": {"about": "Harmonic and unscaled. The slab is fixed. Modes against the surface are rough, and those under 100 cm⁻¹ aren't listed.", "free_per_cm": [2242, 2241, 2203, 932, 931, 718], "adsorbed_per_cm": [2242, 2233, 2197, 931, 923, 731, 186, 168, 100], "change_of_zero_point_energy_on_adsorption_eV": 0.03}, "structure": {"about": "In Å, from the slab's nearest atom, with z along the outward normal.", "cell_ang": [[12.857, 0.0, 0.0], [-2.052, 12.692, 0.0], [0.0, 0.0, 25.0]], "adsorbate": ["Si -0.71 -0.68 3.62", "H -1.06 0.69 3.18", "H 0.33 -0.66 4.68", "H -0.29 -1.53 2.48"], "nearest_atoms_of_the_slab": ["O 0.00 0.00 0.00", "O 1.20 -3.36 0.70", "O -2.53 -0.18 0.70", "O -1.40 -3.49 0.26", "O 1.77 1.05 1.71", "Si -0.07 -4.35 0.61", "O -1.35 2.17 0.12", "Si -1.47 0.61 -0.25", "Si 1.55 0.38 0.25", "O -0.43 -5.07 2.03", "O 2.37 -1.01 0.13", "H -3.69 -2.69 2.27", "H -1.04 4.18 2.05", "Si 2.25 -2.57 -0.24", "H 2.68 1.00 2.05"]}}, "orbital_levels_from_the_vacuum_eV": {"about": "A thin slab's edges differ from a thick crystal's, and may be those of either face. An empty level within 1.2 eV of the vacuum is left out.", "r²SCAN+rVV10": {"clean_slab_over_the_whole_zone": {"highest_filled": -8.31, "lowest_empty": -1.59}, "free_adsorbate": {"highest_filled": -5.62, "lowest_empty": -2.9}, "with_the_adsorbate_on_the_mesh": {"highest_filled": -5.5, "lowest_empty": -2.9, "shares_of_those_on_the_adsorbate": [0.95, 0.9]}}, "HSE06": {"clean_slab_over_the_whole_zone": {"highest_filled": -9.17, "lowest_empty": -1.4}, "free_adsorbate": {"highest_filled": -5.98, "lowest_empty": -2.91}, "with_the_adsorbate_on_the_mesh": {"highest_filled": -5.83, "lowest_empty": -2.81, "shares_of_those_on_the_adsorbate": [0.95, 0.9]}}}, "runs_below": "They are those on the slab with its adsorbate, and any that ran out of memory. The references' had like inputs, and are left out with their warnings. The first steps were stopped after six on purpose, which the DFT code can call a failure.", "run_times": ["search for poses with the learned potential PET-MAD-S 1.6.0 and D3 (116 atoms): 1,462 s on 16 vCPUs (AMD EPYC).", "r²SCAN+rVV10 first steps from several poses in the DFT code, 3 runs (116 atoms): 230 to 520 s each on 8 vCPUs (AMD EPYC).", "r²SCAN+rVV10 relaxation, 5 runs (116 atoms): 226 to 603 s each on 8 vCPUs (AMD EPYC).", "r²SCAN+rVV10 forces at displaced structures, for vibrations, in the DFT code (116 atoms): 1,728 s on 8 vCPUs (AMD EPYC).", "r²SCAN+rVV10 single point, 2 runs (116 atoms): 304 to 305 s each on 8 vCPUs (AMD EPYC, Intel Xeon).", "rev-vdW-DF2 and RPBE single points (116 atoms): 141 s on 8 vCPUs (AMD EPYC).", "HSE06 single point (116 atoms): 17 s on one H200.", "ωB97M-V single point (116 atoms): 37 s on one H200."]}